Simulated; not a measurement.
{"formula": "CoSbS3", "space_group": "Pnma", "property": "point defect", "of": {"defect": "Sb on S's site", "site": ["S", "4c", 0.4991, 0.25, 0.5969]}, "method": {"name": "HSE06 supercell at one k-point, with the atoms held where r²SCAN left them after a search in PBEsol, and corrected for its size", "program": "VASP 6.6.1, with our DFT code for the band gap and the permittivities, and pydefect 0.10.1 for the correction"}, "notes": ["This method has missed carriers that trap themselves on low-spin Co in its oxides, so it may miss one on Co here, and a level near a band edge may in truth be deeper.", "Only the nearest neighbours are listed, so longer bonds may be left out.", "HSE06 may make the gap of a non-magnetic compound of Co far too wide, as it does pyrite's by over 1 eV, so levels may lie nearer one edge or both than is given."], "caution": "The crystal's structure or ground state is in some doubt; see the notes after the results.", "structure": {"cell": {"a": 8.502, "b": 3.537, "c": 12.551}, "sites": [["Co", "4c", 0.1565, 0.25, 0.0463], ["Sb", "4c", 0.0191, 0.25, 0.6653], ["S", "4c", 0.1831, 0.25, 0.4925], ["S", "4c", 0.2813, 0.25, 0.2067], ["S", "4c", 0.4991, 0.25, 0.5969]], "relaxed_in": "r²SCAN", "starting_structure": "a calculated one from the Alexandria database"}, "values": {"host_band_gap_eV": 1.05, "stable_charges": [0, -1], "transition_levels": [{"charges": "0/-1", "above_valence_band_eV": 0.52, "below_conduction_band_eV": 0.53}]}, "ground_state": {"method": "r²SCAN", "program": "our DFT code", "energy_above_hull_meV_per_atom": 36, "magnetic_order": "none"}, "notes_on_the_results": {"notes": ["Charges from +1 to −1 were calculated, in a supercell of 80 atoms whose images lie 11.1 Å apart. There, at one mean-value k-point, away from Γ, VASP relaxed ten defect structures with PBEsol, and then, with r²SCAN, the best at each charge that the defect held. A relaxation stops, often at its first step in the second functional, once it is predicted to gain under 4 meV more in the first or 8 meV in the second, and that gain is counted. One that runs out of steps may have up to 50 meV left. The size correction (after Kumagai and Oba) uses a static permittivity of 19 to 62 by axis. Of three sites it is on the one that is lowest at a charge of −1, by 0.10 and 0.26 eV in PBEsol. Its other charges were started only there, and on another site its levels may differ.", "VASP then ran HSE06 on two of the defect's structures and on the perfect cell, with the atoms held. Those are the states that were stable in r²SCAN or might become so, and the hybrid hasn't tested any other charge. The valence-band top is the perfect cell's highest level, moved by r²SCAN's step from its k-point to the true top, and the gap of 1.1 eV is HSE06's by our DFT code. These values leave out spin–orbit coupling, which hardly changes the ground state's gap.", "As the Fermi level rises through the gap, the defect's charge goes from 0 to −1. (0/−1) lies 0.52 eV above the valence-band top and 0.53 eV below the conduction-band bottom. No positive state was found to be stable in the gap.", "Counting from the valence-band top, the study from r²SCAN's energies, in the same gap, has (0/−1) at 0.08 eV. Not all of that study's levels are settled.", "At a charge of −1, it has 3 Co at 2.43 to 2.49 Å and 1 Sb at 3.05 Å, where S had 3 Co at 2.24 to 2.30 Å and 1 Sb at 2.99 Å. At a charge of 0, with one unpaired electron and 67% of the atoms' spin on two Co, it has 3 Co at 2.41 to 2.49 Å and 1 S at 2.93 Å, where S had 3 Co at 2.24 to 2.30 Å and 1 S at 2.99 Å.", "The remaining notes are on the crystal's structure and ground state.", "In r²SCAN, a gap as narrow as this crystal's is often half the real one, or less."], "on_the_method": {"known_error": "This sort of defect wasn't checked systematically, but donors' levels deeper than 0.1 eV were 0.3 eV from measured ones on average, and anion vacancies' 0.5 eV."}}, "run_times": {"this_property": ["Our DFT code, r²SCAN single point (20 atoms, 32 k-points): 16 s on 4 vCPUs (Intel Xeon).", "Our DFT code, r²SCAN single point (20 atoms, 165 k-points): 17 s on 16 vCPUs (Intel Xeon).", "Our DFT code, HSE06 single point with band energies (20 atoms, 48 k-points, bands at 5 k-points): 94 s on 32 vCPUs (AMD EPYC).", "Our DFT code, r²SCAN single point with band energies (20 atoms, 64 k-points, bands at 4 k-points): 33 s on 4 vCPUs (Intel Xeon).", "Our DFT code, r²SCAN DFPT Γ-point phonons, permittivity and Born charges with their ground state (20 atoms, 60 k-points, further k-points of its own for the field's response): 5.7 min on 16 vCPUs (Intel Xeon).", "Our DFT code, r²SCAN DFPT Γ-point phonons with their ground state (20 atoms, 240 k-points): 4.7 min on 16 vCPUs (Intel Xeon).", "pydefect, finite-size charge corrections, 10 runs: 2 to 3 s each on 4 vCPUs, summing to 25 s.", "Its runs, timed or not, include those on the perfect crystal, and the semilocal search for the defect's structures."]}}